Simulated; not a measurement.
{"formula": "BaBi2Al4O12", "space_group": "I4/m", "property": "band gap under pressure", "method": {"name": "r²SCAN, from cells of slightly less and more volume with the shape and atoms relaxed, at 0 K", "program": "dft", "known_error": "In our tests of r²SCAN on nine mostly stiff crystals without moments, the gap's dE/d ln V was on average 1.0 eV from the measured one and its dE/dP 7 meV per GPa, though a soft crystal's error per GPa can be many times that."}, "notes": ["The slopes leave out spin–orbit coupling, which can change them.", "The remaining notes are on the crystal's structure and ground state.", "The gap in r²SCAN is typically 20 to 30% too narrow, by our tests."], "values": {"gap_slope_with_pressure_meV_per_GPa": 34.0, "gap_slope_with_log_volume_eV": -4.86, "least_direct_gap_slope_with_log_volume_eV": -4.86, "hydrostatic_bulk_modulus_GPa": 143}, "structure": {"cell": {"a": 10.027, "c": 9.006}, "sites": [["Ba", "4e", 0, 0, 0.2158], ["Bi", "8h", 0.1562, 0.3523, 0], ["Al", "16i", 0.1506, 0.6693, 0.166], ["O", "8h", 0.1435, 0.8008, 0], ["O", "8h", 0.152, 0.5573, 0], ["O", "16i", 0.0345, 0.3277, 0.1855], ["O", "16i", 0.1589, 0.7988, 0.3279]], "relaxed_in": "r²SCAN", "starting_structure": "a guess, made by putting other elements into another crystal's structure, and relaxing or resizing it with learned potentials"}, "ground_state": {"method": "r²SCAN", "program": "dft", "energy_above_hull_meV_per_atom": 11, "band_gap_eV": 2.31, "band_gap_with_spin_orbit_eV": 2.34, "magnetic_order": "none"}, "notes_on_the_results": {"notes": ["With 2% less and more volume (steps of 0.02 in ln V), and the shape and atoms relaxed, the pressure changes by +2.99 and −2.74 GPa, which is a bulk modulus of 143 GPa. Each 1% of volume changes a by 0.38% and c by 0.24%.", "The r²SCAN gap changes by +97 meV when squeezed and by −97 meV when stretched, so dE/d ln V is −4.86 eV and dE/dP is 34.0 meV per GPa.", "The gap stays direct, so the least direct gap has nearly the same slope."]}, "run_times": {"this_property": ["r²SCAN relaxation in a fixed cell, 5 runs (38 atoms, 96 k-points): from 20 s (2 steps) to 41 s (5 steps) on 16 vCPUs (AMD EPYC), summing to 2.3 min.", "r²SCAN single point with band energies, 3 runs (38 atoms, 3×3×3 k-mesh, bands at 32 k-points): 13 to 15 s each on 16 vCPUs (AMD EPYC), summing to 43 s.", "Together these used 49 vCPU-minutes."]}}